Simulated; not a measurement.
{"molecule": "SiMe2(NEtMe)", "what": "The cross section and rate for the ionisation of (ethylmethylamido)dimethylsilicon by electrons, with its polarisability, in the gas", "formula": "C5H14NSi", "ligands": {"Me": "methyl", "NEtMe": "ethylmethylamido"}, "about": "Each species is calculated as one molecule in vacuum, in its lowest form found. Molecules are chosen to fill series, and some have never been made.", "series": ["The ions of MMe2(NEtMe), in the gas", "The ions of Si(NEtMe)X2, in the gas", "The ions of SiMe2X, in the gas"], "method": {"structure": "The lowest form found of the neutral, a doublet, from starts that the learned potential OrbMol-v2 proposed. It was relaxed in ωB97X-D3(BJ), in PySCF.", "cross_section": "The binary-encounter-Bethe (BEB) model of Kim and Rudd (Phys. Rev. A 50, 3954), a formula with no fitted constant, on the binding and kinetic energies of Hartree–Fock orbitals from PySCF 2.15.1. Those are in def2-TZVP. The level with the largest share (97%) of the orbital that ωB97X-D3(BJ)'s ion lacks is moved to ωB97M-V's vertical ionisation energy, as is any that lies above that, and the others keep Hartree–Fock's energies, which are often too deep. The rates depend strongly on those levels, so they're rougher than the peak. It's the total over all the ions that a collision gives, but leaves out excitation followed by autoionisation. Orbitals of like energies are listed together. Atoms beyond Ne have that basis uncontracted, and SBKJC core potentials, after Huo and Kim (Chem. Phys. Lett. 319, 576). Ionisation from those cores is left out.", "on_G₀W₀'s_levels": "The same sum, on ωB97X-D3(BJ)'s orbitals in that basis, with their binding energies from PySCF's G₀W₀ (density-fitted, by analytic continuation), and with no level moved. Each estimates a band of the photoelectron spectrum, without spin–orbit coupling, though beyond about 20 eV a real band often breaks up into satellites. Levels that DFT puts deeper than 40 eV only keep DFT's energies, and are marked so. A level's make-up is Löwdin's, in the free atoms' orbitals. Each spin has levels of its own, which only roughly stand for the ion's multiplets.", "dipole_and_polarisability": "ωB97M-V without its VV10 term, in PySCF, with all electrons in x2c-TZVPPall and diffuse functions. The polarisability is the electronic part alone, from the dipole in small static fields."}, "checks_against_measurements": ["On 13 measured peak cross sections of main-group molecules (etchants, CO2 and halides of Si, Ga, Ge and Sn), BEB on Hartree–Fock's levels is off by a mean of 1.54 Å² (20.6%), and it misses the limits that were set beforehand (20% in values, 50% in their differences, and 85% of those with the right sign). Its mean signed error is -9.8%, and its largest is 3.71 Å². Its differences between related molecules are 38% off, and 10 of the 11 that are clearly not zero have the right sign. On those 13, BEB on G₀W₀'s levels is off by 22.7%, and misses the limits too. On 7 more (alcohols, oxides of nitrogen and C2H2), which are too few to judge, the two are off by 12.5% and 20.6%, or 16.1% and 19.5% with a rough value for SiMe4.", "The rates, and the cross sections away from the peak, aren't checked.", "On 240 measured photoelectron bands up to 20 eV, of 50 small closed-shell molecules with no metal (matched in order), G₀W₀ is off by a mean of 0.24 eV (1.6%) and at most 1.0 eV, which passes the limit of 3% that was set beforehand. On 58 measured first bands of closed shells, many with heavy atoms, G₀W₀ is off by a mean of 0.15 eV (1.3%) and at most 0.5 eV, which passes the limit of 3% that was set beforehand. Radicals' aren't checked.", "On 16 measured polarisabilities (of hydrides, halides, three metallocenes and OsO4), ωB97M-V is off by a mean of 0.31 Å³ (3.6%), which passes the limit of 6% that was set beforehand, as do its trends. It had no case like this one, so this counts as unchecked."], "vertical_ionisation_energy_eV": {"ωB97M-V": 6.28, "PBE0-D3(BJ)": 6.38, "r²SCAN-D4": 6.34, "B2GP-PLYP-D3(BJ)": 6.29, "CCSD(T)": 6.31}, "Hartree–Fock_orbitals_[binding_eV,kinetic_eV,electrons]": [[7.5, 26.1, 1, "moved to the ionisation energy"], [9.5, 39.4, 1], [10.5, 35.2, 1], [11.5, 28.4, 1], [11.9, 28.8, 1], [12.5, 34.9, 2], [13.2, 32.0, 2], [13.9, 30.6, 2], [14.3, 28.5, 4], [14.6, 25.9, 2], [14.9, 26.0, 3], [15.3, 25.7, 3], [16.0, 25.4, 2], [16.2, 28.2, 2], [17.1, 28.1, 2], [18.4, 27.3, 2], [22.0, 35.8, 2], [24.5, 36.9, 2], [25.0, 33.2, 2], [25.8, 30.0, 2], [27.3, 36.7, 2], [32.5, 45.4, 2], [305.4, 435.9, 10], [422.6, 601.8, 2]], "BEB_cross_section_Å²": {"8 eV": 0.399, "10 eV": 0.85, "12 eV": 1.42, "15 eV": 2.9, "20 eV": 7.18, "30 eV": 13.5, "50 eV": 18.6, "70 eV": 19.6, "100 eV": 18.9, "200 eV": 14.8, "500 eV": 8.58, "1000 eV": 5.18}, "its_peak": {"eV": 72, "Å²": 19.6}, "BEB_rate_coefficient_for_Maxwellian_electrons_m³_per_s": {"kT = 2 eV": {"value": 1.1e-15, "with_the_methods'_highest_and_lowest_ionisation_energies": [1.1e-15, 1.1e-15]}, "kT = 3 eV": {"value": 5.6e-15, "with_the_methods'_highest_and_lowest_ionisation_energies": [5.5e-15, 5.6e-15]}, "kT = 5 eV": {"value": 2.9e-14, "with_the_methods'_highest_and_lowest_ionisation_energies": [2.8e-14, 2.9e-14]}, "kT = 10 eV": {"value": 1.4e-13, "with_the_methods'_highest_and_lowest_ionisation_energies": [1.4e-13, 1.4e-13]}}, "on_G₀W₀'s_levels": {"G₀W₀_levels_[binding_eV,kinetic_eV,electrons,make-up]": [[6.7, 26.8, 1, "44% Si 3p, 21% N 2p"], [8.7, 39.1, 1, "63% N 2p"], [9.4, 36.1, 1, "50% N 2p"], [10.8, 29.1, 1, "69% C 2p"], [11.1, 29.4, 1, "69% C 2p"], [11.7, 35.9, 2, "41% C 2p, 24% H 1s"], [12.5, 32.6, 2, "50% C 2p, 37% H 1s"], [13.2, 31.3, 2, "59% C 2p, 32% H 1s"], [13.5, 29.1, 4, "60% C 2p, 32% H 1s"], [13.8, 26.6, 2, "59% C 2p, 38% H 1s"], [14.1, 27.5, 2, "61% C 2p, 34% H 1s"], [14.3, 25.7, 4, "58% C 2p, 32% H 1s"], [15.0, 26.1, 3, "56% C 2p, 22% H 1s"], [15.0, 29.4, 1, "54% C 2p, 21% H 1s"], [15.8, 29.1, 2, "54% C 2p, 21% H 1s"], [16.9, 27.9, 2, "42% C 2p, 25% N 2p"], [19.7, 36.7, 2, "30% H 1s, 26% C 2s"], [21.9, 36.0, 4, "45% C 2s, 34% H 1s"], [22.6, 30.3, 2, "49% C 2s, 34% H 1s"], [24.0, 37.7, 2, "53% C 2s, 26% H 1s"], [27.7, 46.1, 2, "42% N 2s, 26% C 2s"], [279.5, 435.5, 10, "99% C 1s", "DFT's"], [391.7, 601.4, 2, "100% N 1s", "DFT's"]], "BEB_cross_section_Å²": {"8 eV": 0.251, "10 eV": 0.773, "12 eV": 1.53, "15 eV": 3.61, "20 eV": 8.61, "30 eV": 15.6, "50 eV": 21.0, "70 eV": 21.8, "100 eV": 20.9, "200 eV": 16.2, "500 eV": 9.35, "1000 eV": 5.62}, "its_peak": {"eV": 70, "Å²": 21.8}, "BEB_rate_coefficient_for_Maxwellian_electrons_m³_per_s": {"kT = 2 eV": 1e-15, "kT = 3 eV": 6.1e-15, "kT = 5 eV": 3.3e-14, "kT = 10 eV": 1.6e-13}, "agreement": "Its first level, at 6.71 eV, is 7% above ωB97M-V's vertical ionisation energy. Its peak is 11% above that on Hartree–Fock's levels, and its rate at kT = 3 eV is 8% above theirs."}, "in_ωB97M-V": {"dipole_moment_D": 1.05, "mean_polarisability_Å³": 16.3}, "atoms_in_ωB97X-D3(BJ)_Å": "Si 0.000 0.000 0.000; C 1.046 -0.653 1.427; H 1.453 0.187 2.016; H 0.420 -1.269 2.092; H 1.886 -1.278 1.091; C -1.417 1.026 0.699; H -1.034 1.934 1.195; H -2.148 1.328 -0.066; H -1.956 0.428 1.451; C 3.427 1.515 -0.850; C 2.333 0.590 -1.382; N 0.991 1.012 -0.998; C 0.451 2.083 -1.813; H 3.406 1.540 0.251; H 3.297 2.546 -1.214; H 4.423 1.170 -1.172; H 2.508 -0.431 -1.008; H 2.399 0.525 -2.486; H 0.389 1.798 -2.881; H -0.560 2.351 -1.475; H 1.072 2.993 -1.744", "run_times": ["ωB97X-D3(BJ) relaxations of a neutral species, with its vibrations, and its single points in four functionals and with spin–orbit coupling, and its ions at that structure, its Hartree–Fock orbitals and its dipole in small fields, in PySCF (21 atoms): 898 s on 8 vCPUs (AMD EPYC).", "ωB97X-D3(BJ) single points of a neutral and its cation, with the neutral's Hartree–Fock orbitals and G0W0 levels, in PySCF (21 atoms): 179 s on 8 vCPUs (AMD EPYC)."]}